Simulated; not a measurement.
{"formula": "TaFe2Ru", "space_group": "F-43m", "property": "optical response and colour of a metal", "method": {"name": "r²SCAN", "program": "dft", "known_error": "In our tests on 21 metals, its reflectance near 633 nm missed the measured one by 4 percentage points in the median, but by 19 to 28 in copper, TiN and AuAl₂, and in an earlier test by 38 in VN."}, "notes": ["The spectrum is that of independent particles, without local fields or spin–orbit coupling. The free electrons' damping isn't calculated, but taken as 0.1 eV. The transitions between bands are smeared by 0.1 eV, and their lifetimes, which would smooth peaks and dips, are left out.", "A reflectance is a flat surface's at normal incidence, and the colour is that of its mirror reflection in daylight. They and ε are means over polarisations. The film is free-standing and has that mean ε, and the sunlight is AM1.5G. The sphere is far smaller than the wavelength, and a value for a range is a mean over photon energy. The dip is the lowest clear local minimum from 390 to 750 nm, and its place is only rough.", "These are the figures of the magnetic order that is given, and can change much with that order. The plasma energy and colour can be far off if the moments are false.", "The lowest plasmon is taken as the first energy at which ε₁ rises through zero with an ε₂ under 2, or under 5 if that zero is sharp. The strongest peak of energy loss can lie far higher. Over 8 eV ε₁ often grazes zero, so the plasmon can be many eV wide, and another zero could have counted. Its energy hasn't been tested against measurement.", "The remaining notes are on the crystal's structure and ground state.", "r²SCAN puts the magnetic metals Cr, Fe and Co too low in energy beside many of their compounds, so one that has been made can seem unstable, most of all where that element is among its competing phases.", "r²SCAN can give a metal moments that are too large, or that the real one lacks, and can choose the wrong order."], "structure": {"cell": {"a": 6.038}, "sites": [["Ta", "4a", 0, 0, 0], ["Fe", "4b", 0.5, 0.5, 0.5], ["Fe", "4c", 0.25, 0.25, 0.25], ["Ru", "4d", 0.75, 0.75, 0.75]], "relaxed_in": "r²SCAN", "starting_structure": "a calculated one from the Open Quantum Materials Database"}, "values": {"unscreened_plasma_energy_of_free_electrons_eV": 2.8, "lowest_plasmon_eV": 16.29, "interband_onset_eV": null, "reflectance_percent": {"450 nm": 59, "550 nm": 53, "633 nm": 57, "650 nm": 57}, "permittivity_at_633_nm": {"ε1": 2.5, "ε2": 26}, "dip_in_reflectance": {"wavelength_nm": 540, "reflectance_percent": 53}, "interband_ε2": {"0.5 eV": 69, "0.75 eV": 49, "1 eV": 76, "1.25 eV": 48, "1.5 eV": 32, "2 eV": 26, "3 eV": 17, "5 eV": 13}, "colour_CIELAB": {"L*": 79, "a*": 3, "b*": -3, "C*": 5}, "sunlight_absorbed_by_an_opaque_piece_percent": 40, "daylight_through_a_10_nm_film_percent": 18, "absorption_of_a_small_sphere_in_water_um2_per_um3": {"400 to 700 nm": 11, "700 to 1350 nm": 3.6}, "mean_interband_ε2_from_800_to_2500_nm": 53}, "ground_state": {"method": "r²SCAN", "program": "dft", "energy_above_hull_meV_per_atom": 66, "magnetic_order": "ferromagnetic"}, "notes_on_the_results": {"notes": ["The mean ε₁ first rises through zero at 0.29 eV, but with an ε₂ of 104 that is too damped to count as a plasmon. The lowest zero that is sharp, or has little loss, is the plasmon at 16.29 eV.", "Up to 8 eV, the mean ε₂ of the transitions between bands has local peaks of 78 at 1.0 eV and 23 at 4.0 eV. It is already over 1 at 0.3 eV, the lowest energy that is looked at, so no onset is given. A clear window, in which it stays under 1 just above the plasmon, is looked for only where the plasmon lies under 5 eV.", "The absorption of a small sphere of it in water has no strong, clear peak between 0.5 and 5 eV, but rises to 36 μm² per μm³ by 5 eV. The sphere's plasmon needs ε₁ near −3.5 and a small ε₂."]}, "run_times": {"this_property": ["r²SCAN single point with independent-particle optics (4 atoms, 16×16×16 k-mesh, 72 bands, k·p interpolation between the k-points, spin-polarised): 83 s on 4 vCPUs (AMD EPYC)."]}}